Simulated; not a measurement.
{"material": "β-In₀.₂₅Ga₁.₇₅O₃/β-Al₁.₂₅In₀.₂₅Ga₀.₅O₃ on β-Ga₂O₃(001)", "family": "junctions of β-Ga₂O₃'s alloys", "design": {"substrate": "beta-Ga2O3", "face": "001", "first": "beta-In0.25Ga1.75O3", "second": "beta-Al1.25In0.25Ga0.5O3"}, "junction": "β-In₀.₂₅Ga₁.₇₅O₃/β-Al₁.₂₅In₀.₂₅Ga₀.₅O₃ on β-Ga₂O₃(001)", "structure": "β-gallia", "substrate": "β-Ga₂O₃", "face": "(001)", "method": {"program": "dft", "version": "0.2.0 for most permittivities and relaxations of superlattices", "settings": "PAW at 520 eV. Each layer is relaxed in r²SCAN as a strained bulk crystal. Its band edges are those of a dielectric-dependent hybrid, which is PBE0 with its share of exact exchange set once to the inverse of the layer's electronic permittivity in r²SCAN. r²SCAN adds the shifts from a finer k-mesh and from spin–orbit coupling. The potentials at the atoms of an r²SCAN superlattice line up the two layers, whose middles are held while the interfaces relax, and the barriers are the mean of its two interfaces'."}, "check_against_measurements": {"summary": "The barrier for electrons was compared with 10 measured junctions of β-(Al,Ga)₂O₃ on β-Ga₂O₃ (Bhuiyan et al., 2020, 2021 and 2023; Wakabayashi et al., 2018), each a valence offset from photoemission plus measured gaps, with up to 52% Al, which was rounded to eighths. Its mean error was 0.07 eV in a value and 0.12 eV in a change between two junctions, but nine of the ten come from one laboratory and are uncertain by 0.15 to 0.2 eV, and four are on (100), which isn't offered here since its calculated value depends by up to 0.2 eV on where the alloy's cell is cut. The barrier for holes, on which the type of alignment rests, failed its check, and the face's effect, alloys with In or more Al, other substrates and the gaps are unchecked.", "properties": {"barrier for electrons": {"bar": "met", "least_change_taken_as_resolved": "0.2 eV"}}, "failed": {"barrier for holes": "an error in a change of 0.133 eV, against a bar of 0.06 and 0.125 for predicting no change"}}, "warnings": "An alloy is one small ordered cell, the interfaces are undoped, and the atoms don't vibrate. Whether a layer could be grown, or would relax its strain, separate or take another structure, is untested.", "definitions": "The barrier for electrons is the second layer's conduction edge less the first's, and that for holes is the first's valence edge less the second's. Of the four methods, the last is the result, and the only one that the check against measurements speaks of. The substrate only sets the lattice in the plane. Strain is positive under tension, against a lattice that in an alloy is interpolated linearly between calculated ones.", "barriers_from_the_first_layer_into_the_second_eV": {"r²SCAN": {"electrons": 0.76, "holes": -0.083}, "HSE06": {"electrons": 0.691, "holes": -0.049}, "dielectric-dependent hybrid": {"electrons": 0.834, "holes": 0.226}, "that hybrid with spin–orbit coupling": {"electrons": 0.834, "holes": 0.227}}, "calculated_alignment": "straddling (type I)", "layers": [{"material": "β-In₀.₂₅Ga₁.₇₅O₃", "is_an_ordered_model_of_an_alloy": true, "strains_along_the_cell_vectors_in_the_plane_percent": [-1.46, -1.52], "principal_strains_in_the_plane_percent": [-1.52, -1.46], "strain_along_the_growth_percent": 1.17, "mean_bonds_A": {"In–O": 2.132, "Ga–O": 1.998, "Ga–O in tetrahedra": 1.841}, "electronic_permittivity_r2scan": 3.8, "share_of_exact_exchange": 0.263, "orbitals_of_the_edges_r2scan": {"valence": {"O 2p": 0.981, "Ga 4p": 0.006, "Ga 3d": 0.006}, "conduction": {"O 2s": 0.312, "O 2p": 0.015, "In 5s": 0.109, "Ga 4s": 0.548, "Ga 4p": 0.015}}, "gap_eV": {"r²SCAN": 2.886, "HSE06": 4.015, "dielectric-dependent hybrid": 4.862, "that hybrid with spin–orbit coupling": 4.863}, "structure_before_relaxing_A": {"symbols": ["O", "O", "O", "O", "O", "O", "O", "O", "O", "O", "O", "O", "In", "Ga", "Ga", "Ga", "Ga", "Ga", "Ga", "Ga"], "cell": [[12.254, 0.0, 0.0], [0.0, 3.039, 0.0], [-1.362959, 0.0, 5.754953]], "positions": [[1.871985, 0.0, 0.633045], [7.998985, 1.5195, 0.633045], [5.727704, 0.0, 1.479023], [11.854704, 1.5195, 1.479023], [9.538445, 0.0, 2.514914], [3.411445, 1.5195, 2.514914], [1.352596, 0.0, 3.240038], [7.479596, 1.5195, 3.240038], [5.163338, 0.0, 4.27593], [-0.963662, 1.5195, 4.27593], [9.019057, 0.0, 5.121908], [2.892057, 1.5195, 5.121908], [7.659671, 0.0, 1.807055], [1.532671, 1.5195, 1.807055], [3.23137, 0.0, 3.947898], [9.35837, 1.5195, 3.947898], [10.871733, 0.0, 1.179765], [4.744733, 1.5195, 1.179765], [0.019308, 0.0, 4.575187], [6.146308, 1.5195, 4.575187]]}, "structure_after_relaxing_A": {"symbols": ["O", "O", "O", "O", "O", "O", "O", "O", "O", "O", "O", "O", "In", "Ga", "Ga", "Ga", "Ga", "Ga", "Ga", "Ga"], "cell": [[12.254, 0.0, 0.0], [0.0, 3.039, 0.0], [-1.348804, 0.0, 5.770142]], "positions": [[1.914232, -0.0, 0.655582], [8.081377, 1.5195, 0.494551], [5.555045, -0.0, 1.369079], [11.887179, 1.5195, 1.488186], [9.664921, 0.0, 2.616802], [3.373183, 1.5195, 2.511165], [1.341312, -0.0, 3.234414], [7.525289, 1.5195, 3.375339], [5.130381, -0.0, 4.235739], [-0.883006, 1.5195, 4.35643], [9.134903, -0.0, 5.192233], [2.839735, 1.5195, 5.059643], [7.617232, -0.0, 1.838399], [1.504669, 1.5195, 1.83345], [3.221014, 0.0, 3.899001], [9.467728, 1.5195, 4.037418], [10.899657, -0.0, 1.215373], [4.568241, 1.5195, 1.082777], [0.099043, -0.0, 4.63752], [6.109826, 1.5195, 4.568321]]}}, {"material": "β-Al₁.₂₅In₀.₂₅Ga₀.₅O₃", "is_an_ordered_model_of_an_alloy": true, "strains_along_the_cell_vectors_in_the_plane_percent": [0.8, 1.13], "principal_strains_in_the_plane_percent": [0.8, 1.13], "strain_along_the_growth_percent": -0.26, "mean_bonds_A": {"In–O": 2.134, "Al–O": 1.962, "Al–O in tetrahedra": 1.788, "Ga–O in tetrahedra": 1.844}, "electronic_permittivity_r2scan": 3.31, "share_of_exact_exchange": 0.302, "orbitals_of_the_edges_r2scan": {"valence": {"O 2p": 0.978, "Al 3p": 0.013}, "conduction": {"O 2s": 0.276, "O 2p": 0.113, "In 5s": 0.172, "In 5p": 0.006, "Al 3s": 0.158, "Al 3p": 0.015, "Ga 4s": 0.255}}, "gap_eV": {"r²SCAN": 3.562, "HSE06": 4.656, "dielectric-dependent hybrid": 5.923, "that hybrid with spin–orbit coupling": 5.923}, "structure_before_relaxing_A": {"symbols": ["O", "O", "O", "O", "O", "O", "O", "O", "O", "O", "O", "O", "In", "Al", "Al", "Al", "Al", "Ga", "Al", "Ga"], "cell": [[12.254, 0.0, 0.0], [0.0, 3.039, 0.0], [-1.330361, 0.0, 5.552878]], "positions": [[1.87557, 0.0, 0.610817], [8.00257, 1.5195, 0.610817], [5.736081, 0.0, 1.42709], [11.863081, 1.5195, 1.42709], [9.55269, 0.0, 2.426608], [3.42569, 1.5195, 2.426608], [1.370949, 0.0, 3.12627], [7.497949, 1.5195, 3.12627], [5.187558, 0.0, 4.125788], [-0.939442, 1.5195, 4.125788], [9.048069, 0.0, 4.942061], [2.921069, 1.5195, 4.942061], [7.669907, 0.0, 1.743604], [1.542907, 1.5195, 1.743604], [3.253733, 0.0, 3.809274], [9.380733, 1.5195, 3.809274], [10.878416, 0.0, 1.13834], [4.751416, 1.5195, 1.13834], [0.045223, 0.0, 4.414538], [6.172223, 1.5195, 4.414538]]}, "structure_after_relaxing_A": {"symbols": ["O", "O", "O", "O", "O", "O", "O", "O", "O", "O", "O", "O", "In", "Al", "Al", "Al", "Al", "Ga", "Al", "Ga"], "cell": [[12.254, 0.0, 0.0], [0.0, 3.039, 0.0], [-1.34444, 0.0, 5.570399]], "positions": [[1.771008, -0.0, 0.628531], [8.062041, 1.5195, 0.434222], [5.576227, -0.0, 1.355261], [11.888185, 1.5195, 1.47193], [9.754545, 0.0, 2.533403], [3.273095, 1.5195, 2.394909], [1.315304, 0.0, 3.160436], [7.612996, 1.5195, 3.314046], [5.032021, -0.0, 4.028404], [-0.846893, 1.5195, 4.206352], [9.286461, 0.0, 5.048978], [2.86905, 1.5195, 4.842775], [7.683323, 0.0, 1.777602], [1.46433, 1.5195, 1.759263], [3.148393, -0.0, 3.738991], [9.542358, 1.5195, 3.937216], [10.997021, 0.0, 1.215784], [4.582564, 1.5195, 1.060501], [0.041254, 0.0, 4.460931], [6.042311, 1.5195, 4.334452]]}}], "superlattice": {"thicknesses_A": {"β-Al₁.₂₅In₀.₂₅Ga₀.₅O₃": 13.9, "β-In₀.₂₅Ga₁.₇₅O₃": 14.4}, "atoms_held": [1, 4, 7, 10, 13, 16, 19, 21, 23, 25, 26, 28, 31, 34, 37, 39, 41, 44, 46, 48, 51, 53, 54, 56, 58, 60, 63, 66, 69, 72, 75, 78, 80, 82, 85, 88, 91, 93, 95, 98], "structure_before_relaxing_A": {"symbols": ["O", "O", "O", "O", "O", "O", "O", "O", "O", "O", "O", "O", "O", "O", "O", "O", "O", "O", "O", "O", "O", "O", "O", "O", "O", "O", "O", "O", "O", "O", "In", "In", "In", "Al", "Al", "Al", "Al", "Al", "Al", "Al", "Al", "Al", "Al", "Ga", "Ga", "Ga", "Al", "Al", "Ga", "Ga", "O", "O", "O", "O", "O", "O", "O", "O", "O", "O", "O", "O", "O", "O", "O", "O", "O", "O", "O", "O", "O", "O", "O", "O", "O", "O", "O", "O", "O", "O", "In", "In", "Ga", "Ga", "Ga", "Ga", "Ga", "Ga", "Ga", "Ga", "Ga", "Ga", "Ga", "Ga", "Ga", "Ga", "Ga", "Ga", "Ga", "Ga"], "cell": [[12.254, 0.0, 0.0], [0.0, 3.039, 0.0], [5.52089, 0.0, 28.351352]], "positions": [[1.771008, 0.0, 0.628531], [12.680568, 0.0, 6.19893], [11.336128, 0.0, 11.769329], [8.062041, 1.5195, 0.434222], [6.717601, 1.5195, 6.004621], [5.373161, 1.5195, 11.57502], [5.576227, 0.0, 1.355261], [4.231787, 0.0, 6.92566], [2.887347, 0.0, 12.496059], [11.888185, 1.5195, 1.47193], [10.543745, 1.5195, 7.042329], [9.199305, 1.5195, 12.612728], [9.754545, 0.0, 2.533403], [8.410105, 0.0, 8.103802], [7.065665, 0.0, 13.674201], [3.273095, 1.5195, 2.394909], [1.928655, 1.5195, 7.965308], [12.838215, 1.5195, 13.535707], [1.315304, 0.0, 3.160436], [12.224864, 0.0, 8.730835], [7.612996, 1.5195, 3.314046], [6.268556, 1.5195, 8.884445], [5.032021, 0.0, 4.028404], [3.687581, 0.0, 9.598803], [11.407107, 1.5195, 4.206352], [10.062667, 1.5195, 9.776751], [9.286461, 0.0, 5.048978], [7.942021, 0.0, 10.619377], [2.86905, 1.5195, 4.842775], [13.77861, 1.5195, 10.413174], [7.683323, 0.0, 1.777602], [6.338883, 0.0, 7.348001], [4.994443, 0.0, 12.9184], [1.46433, 1.5195, 1.759263], [12.37389, 1.5195, 7.329662], [11.02945, 1.5195, 12.900061], [3.148393, 0.0, 3.738991], [14.057953, 0.0, 9.30939], [9.542358, 1.5195, 3.937216], [8.197918, 1.5195, 9.507615], [10.997021, 0.0, 1.215784], [9.652581, 0.0, 6.786183], [8.308141, 0.0, 12.356582], [4.582564, 1.5195, 1.060501], [3.238124, 1.5195, 6.6309], [14.147684, 1.5195, 12.201299], [12.295254, 0.0, 4.460931], [10.950814, 0.0, 10.03133], [6.042311, 1.5195, 4.334452], [4.697871, 1.5195, 9.904851], [10.13273, 0.0, 17.46665], [8.783926, 0.0, 23.236792], [4.045875, 1.5195, 17.305619], [14.951071, 1.5195, 23.075761], [13.773543, 0.0, 18.180147], [12.424739, 0.0, 23.950289], [7.851677, 1.5195, 18.299254], [6.502873, 1.5195, 24.069396], [5.629419, 0.0, 19.42787], [16.534615, 0.0, 25.198012], [11.591681, 1.5195, 19.322233], [10.242877, 1.5195, 25.092375], [10.908614, 0.0, 14.27534], [9.55981, 0.0, 20.045482], [8.211006, 0.0, 25.815624], [4.838591, 1.5195, 14.416265], [15.743787, 1.5195, 20.186407], [14.394983, 1.5195, 25.956549], [14.697683, 0.0, 15.276665], [13.348879, 0.0, 21.046807], [12.000075, 0.0, 26.816949], [8.684296, 1.5195, 15.397356], [7.335492, 1.5195, 21.167498], [5.986688, 1.5195, 26.93764], [6.448205, 0.0, 16.233159], [5.099401, 0.0, 22.003301], [16.004597, 0.0, 27.773443], [12.407037, 1.5195, 16.100569], [11.058233, 1.5195, 21.870711], [9.709429, 1.5195, 27.640853], [15.83573, 0.0, 18.649467], [14.486926, 0.0, 24.419609], [9.723167, 1.5195, 18.644518], [8.374363, 1.5195, 24.41466], [12.788316, 0.0, 14.939927], [11.439512, 0.0, 20.710069], [10.090708, 0.0, 26.480211], [6.78103, 1.5195, 15.078344], [5.432226, 1.5195, 20.848486], [16.337422, 1.5195, 26.618628], [6.864155, 0.0, 18.026441], [5.515351, 0.0, 23.796583], [12.786739, 1.5195, 17.893845], [11.437935, 1.5195, 23.663987], [9.666345, 0.0, 15.678446], [8.317541, 0.0, 21.448588], [6.968737, 0.0, 27.21873], [3.423128, 1.5195, 15.609247], [14.328324, 1.5195, 21.379389], [12.97952, 1.5195, 27.149531]]}, "structure_after_relaxing_A": {"symbols": ["O", "O", "O", "O", "O", "O", "O", "O", "O", "O", "O", "O", "O", "O", "O", "O", "O", "O", "O", "O", "O", "O", "O", "O", "O", "O", "O", "O", "O", "O", "In", "In", "In", "Al", "Al", "Al", "Al", "Al", "Al", "Al", "Al", "Al", "Al", "Ga", "Ga", "Ga", "Al", "Al", "Ga", "Ga", "O", "O", "O", "O", "O", "O", "O", "O", "O", "O", "O", "O", "O", "O", "O", "O", "O", "O", "O", "O", "O", "O", "O", "O", "O", "O", "O", "O", "O", "O", "In", "In", "Ga", "Ga", "Ga", "Ga", "Ga", "Ga", "Ga", "Ga", "Ga", "Ga", "Ga", "Ga", "Ga", "Ga", "Ga", "Ga", "Ga", "Ga"], "cell": [[12.254, 0.0, 0.0], [0.0, 3.039, 0.0], [5.52089, 0.0, 28.351352]], "positions": [[1.80349, 0.0, 0.671947], [12.680568, 0.0, 6.19893], [11.342416, -0.0, 11.761021], [8.087195, 1.5195, 0.42899], [6.717601, 1.5195, 6.004621], [5.356729, 1.5195, 11.579547], [5.576678, -0.0, 1.333238], [4.231787, 0.0, 6.92566], [2.870493, 0.0, 12.508023], [11.890766, 1.5195, 1.444953], [10.543745, 1.5195, 7.042329], [9.195882, 1.5195, 12.624049], [9.757171, 0.0, 2.534233], [8.410105, 0.0, 8.103802], [7.040715, -0.0, 13.642514], [3.281285, 1.5195, 2.408613], [1.928655, 1.5195, 7.965308], [12.851119, 1.5195, 13.528279], [1.314574, 0.0, 3.16339], [12.224864, 0.0, 8.730835], [7.610372, 1.5195, 3.306244], [6.268556, 1.5195, 8.884445], [5.036148, -0.0, 4.024174], [3.687581, 0.0, 9.598803], [11.409452, 1.5195, 4.199719], [10.062667, 1.5195, 9.776751], [9.286461, 0.0, 5.048978], [7.945548, 0.0, 10.61795], [2.86905, 1.5195, 4.842775], [13.780993, 1.5195, 10.408971], [7.684618, -0.0, 1.767608], [6.338883, 0.0, 7.348001], [4.961368, -0.0, 12.921106], [1.464786, 1.5195, 1.778195], [12.37389, 1.5195, 7.329662], [11.032736, 1.5195, 12.896788], [3.155919, 0.0, 3.742117], [14.057953, 0.0, 9.30939], [9.541834, 1.5195, 3.934529], [8.197918, 1.5195, 9.507615], [10.988328, -0.0, 1.205767], [9.652581, 0.0, 6.786183], [8.310079, 0.0, 12.357299], [4.574719, 1.5195, 1.058234], [3.238124, 1.5195, 6.6309], [14.148857, 1.5195, 12.19683], [12.295254, 0.0, 4.460931], [10.950665, -0.0, 10.029405], [6.042311, 1.5195, 4.334452], [4.697051, 1.5195, 9.906791], [10.145987, 0.0, 17.475554], [8.783926, 0.0, 23.236792], [4.035894, 1.5195, 17.303516], [14.951071, 1.5195, 23.075761], [13.773543, 0.0, 18.180147], [12.429355, 0.0, 23.956345], [7.851677, 1.5195, 18.299254], [6.502873, 1.5195, 24.05719], [5.629419, 0.0, 19.42787], [16.536014, 0.0, 25.207687], [11.591681, 1.5195, 19.322233], [10.235546, 1.5195, 25.084444], [10.881819, -0.0, 14.251464], [9.55981, 0.0, 20.045482], [8.203818, -0.0, 25.808731], [4.856172, 1.5195, 14.446993], [15.743787, 1.5195, 20.186407], [14.407494, 1.5195, 25.96267], [14.671733, -0.0, 15.280714], [13.348879, 0.0, 21.046807], [11.976938, -0.0, 26.788993], [8.694495, 1.5195, 15.437173], [7.335492, 1.5195, 21.167498], [5.993633, 1.5195, 26.900682], [6.458849, 0.0, 16.233085], [5.099401, 0.0, 22.003301], [16.07145, 0.0, 27.836403], [12.384999, 1.5195, 16.097389], [11.058233, 1.5195, 21.870711], [9.683719, 1.5195, 27.628212], [15.83573, 0.0, 18.649467], [14.501377, 0.0, 24.4188], [9.723167, 1.5195, 18.644518], [8.367229, 1.5195, 24.405907], [12.754354, -0.0, 14.931546], [11.439512, 0.0, 20.710069], [10.070468, -0.0, 26.462364], [6.805651, 1.5195, 15.084886], [5.432226, 1.5195, 20.848486], [16.340391, 1.5195, 26.649177], [6.866147, 0.0, 18.026329], [5.515351, 0.0, 23.796583], [12.784059, 1.5195, 17.891439], [11.437935, 1.5195, 23.663987], [9.680977, 0.0, 15.688964], [8.317541, 0.0, 21.448588], [6.958753, -0.0, 27.211421], [3.409457, 1.5195, 15.608981], [14.328324, 1.5195, 21.379389], [12.954787, 1.5195, 27.101789]]}}, "run_times": ["r²SCAN relaxation of a strained layer in the DFT code (20 atoms): 48 s on 16 vCPUs (AMD EPYC).", "r²SCAN bands and permittivity of a strained layer in the DFT code (20 atoms): 403 s on 16 vCPUs (AMD EPYC).", "r²SCAN, HSE06, dielectric-dependent hybrid and spin–orbit levels of a strained layer in the DFT code (20 atoms): 144 s on 16 vCPUs (Intel Xeon).", "r²SCAN relaxation of a strained layer in the DFT code (20 atoms): 57 s on 16 vCPUs (Intel Xeon).", "r²SCAN bands and permittivity of a strained layer in the DFT code (20 atoms): 68 s on 16 vCPUs (AMD EPYC).", "r²SCAN, HSE06, dielectric-dependent hybrid and spin–orbit levels of a strained layer in the DFT code (20 atoms): 156 s on 16 vCPUs (AMD EPYC).", "r²SCAN relaxation of the superlattice (100 atoms): 72 s on 16 vCPUs (AMD EPYC)."]}